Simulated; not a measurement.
{"what": "Modifying a surface, as before an etch: added H, on bare Ge(100), with buckled dimers (p(2×2))", "coverage": "4 H atoms in the cell, which is 3.1 per nm², or 1/2 for each (1×1) cell of the unreconstructed face", "series": "The coverage changes, through 2, 4, 6, 8, 10, 12 and 16 in the cell.", "method": "Plane-wave PAW DFT in our DFT code, with a smooth cutoff centred on 570 eV, a Γ-centred 3×3 mesh, a dipole correction, and Gaussian smearing of 0.02 eV, extrapolated to zero. Slabs and gases were relaxed in r²SCAN+rVV10. RPBE, rev-vdW-DF2 and HSE06 are single points on the r²SCAN+rVV10 structures and lattice, and of those only rev-vdW-DF2 has dispersion. The cell keeps the untreated lattice, so a modified layer can be strained. Energies have no zero-point, thermal or spin–orbit terms, and none is a barrier. Each slab's energy had a search for lower electronic states, spin-polarised ones included (a lighter one in HSE06). Each gas is the lowest of a few shapes, in each functional's own lowest spin, which needn't be the measured ground state.", "starting_surface": "Ge₅₆H₁₆, over 128.0 Å². The slab was cut from the bulk crystal, with 7 atomic layers and an H-capped back. The lowest 2 layers and their H are held. The p(2×2) buckling stands in for the real face's closely related c(4×2).", "search": "Basin hopping with short anneals, on the learned potentials PET-MAD-XS and PET-MAD-S (1.6), which have no spin, tried 6,557 structures, with the added atoms on the surface, in its bonds and beneath it. The lowest structures on like materials and with other added elements were also tried here, first on a learned potential. The structure shown was missed by this coverage's own search, and made from the lowest on a material with other elements of the same groups. The surface's own atoms could move, but none was added or lost. A structure didn't count if a molecule had come off (but for a hydride that hydrogen bonds hold), if two like added atoms had bonded, if one lay among the held atoms, or if it stood over 6 Å above the starting top. DFT calculated 17 of them and relaxed 9, with PET-MAD-S choosing the optimiser's steps. The lowest in this cell needn't be the real surface's form, nor one that it can reach.", "known_errors": "This kind's check against measurements passed for structures, and missed for energies and levels. In r²SCAN+rVV10, 25 bond lengths of adatoms on metals, Si and Ge were off by a mean 1.3% (0.03 Å), and the commonest site was right in all 30 layers, though for I on Ni(100) the lowest structure was a rebuilt one, and not the measured overlayer. It overbound H, O, Cl and I on metals by a mean 12% of the bond to the free atom (0.41 eV in 14 cases, against a mark of 8%), and by 28% in the four with a halogen. On those 14, rev-vdW-DF2 erred by 12% and RPBE by 5%. They take the lowest calculated coverage, which can be below the measured one. In r²SCAN+rVV10, eight changes of a work function, ionisation energy or electron affinity were off by a mean 38% (0.51 eV, against a mark of 25%), and 11 of 12 measured signs were right. The largest error was 87% (2.6 eV), for O on diamond, where the search found a rebuilt layer that the real surface needn't have. No binding energy was checked on a semiconductor. Against nine measured enthalpies of reactions among main-group gases, the bare electronic energies were off by a mean 2% (0.16 eV) in r²SCAN+rVV10, 8% in RPBE, 5% in rev-vdW-DF2 and 2% in HSE06. Against four of tungsten's fluorides, which also lack spin–orbit coupling, r²SCAN+rVV10 overbound by a mean 7% (0.9 eV). Removal energies haven't been checked against measurements, and aren't etch rates. They can jump by several eV between coverages, with how well the hole heals. Of about 1,600 whose remaining atoms another calculation also reached, a fifth were over 10% lower with the rest in its lowest known form. RPBE's removal energies can be far below the others'. In one test each on Si, TiN and HfO₂, relaxing the slabs in RPBE at its own volume raised them by 1, 5 and 19% (up to 0.65 eV), which closed under a fifth of that difference. A second search, twice as hard and from another seed, ended over 0.05 eV a cell above or below the first in 3 of 78 plain overlayers, and in 33 of 76 rebuilt layers. Those 33 differed by a median 3% of the mean reaction energy (0.04 eV), and four by over 10%. On the same structures and one k-point, VASP differed from our DFT code by a mean 0.7% in both 173 reaction energies (0.01 eV) and 100 removal energies (0.03 eV).", "lowest_structure_in_r²SCAN+rVV10": "The added atoms lie on the surface, and break none of its back bonds.", "reaction_energies_eV (negative is downhill)": [{"reaction": "1/2 H₂(g) → H(surface)", "mean_from_the_starting_surface": {"r²SCAN+rVV10": -0.64, "RPBE": -0.37, "rev-vdW-DF2": -0.43, "HSE06": -0.63}, "methods_on_its_sign": "they agree", "mean_from_2_to_4_in_the_cell": {"r²SCAN+rVV10": -0.66, "RPBE": -0.4, "rev-vdW-DF2": -0.45, "HSE06": -0.65}}, {"reaction": "H(g) → H(surface)", "mean_from_the_starting_surface": {"r²SCAN+rVV10": -2.97, "RPBE": -2.66, "rev-vdW-DF2": -2.86, "HSE06": -2.89}, "methods_on_its_sign": "they agree"}], "taking_off_an_atom": {"about": "The energy to take one atom of the surface into the gas, alone or with ligands from within 5 Å. PET-MAD-S ranked up to 12 unlike atoms that have enough within that reach, mostly with only their own and the nearest others, and DFT relaxed what the easiest of those left behind. That had no further search, so each value is an upper bound on its reaction's energy in this cell. A lone atom was taken from a modified site. Bonds and moves are net changes, since a like atom can drop into the hole. Only these products were tried.", "from_this_surface": [{"leaves_as": "GeH(g)", "its_unpaired_electrons_in_r²SCAN+rVV10": 1, "energy_eV": {"r²SCAN+rVV10": 5.33, "RPBE": 4.19, "rev-vdW-DF2": 4.7, "HSE06": 5.1}, "methods_on_the_sign": "they agree", "bonds_cut": {"Ge–Ge": 3, "Ge–H": 1}, "its_ligands": "It had none of its 1 ligand, and took 1 from other atoms.", "atoms_tried": 9, "largest_move_of_the_rest_Å": 0.69}, {"leaves_as": "GeH₂(g)", "its_unpaired_electrons_in_r²SCAN+rVV10": 0, "energy_eV": {"r²SCAN+rVV10": 5.08, "RPBE": 3.64, "rev-vdW-DF2": 4.13, "HSE06": 4.79}, "methods_on_the_sign": "they agree", "bonds_cut": {"Ge–Ge": 3, "Ge–H": 1}, "its_ligands": "It had 1 of its 2 ligands, and took 1 from other atoms.", "atoms_tried": 9, "largest_move_of_the_rest_Å": 0.43}, {"leaves_as": "GeH₄(g)", "its_unpaired_electrons_in_r²SCAN+rVV10": 0, "energy_eV": {"r²SCAN+rVV10": 4.38, "RPBE": 2.73, "rev-vdW-DF2": 3.28, "HSE06": 4.18}, "methods_on_the_sign": "they agree", "bonds_cut": {"Ge–Ge": 3, "Ge–H": 3}, "its_ligands": "It had 1 of its 4 ligands, and took 3 from other atoms.", "atoms_tried": 1, "largest_move_of_the_rest_Å": 0.5}], "from_the_starting_surface": [{"leaves_as": "Ge(g)", "its_unpaired_electrons_in_r²SCAN+rVV10": 2, "energy_eV": {"r²SCAN+rVV10": 5.17, "RPBE": 4.04, "rev-vdW-DF2": 4.58, "HSE06": 4.93}, "methods_on_the_sign": "they agree", "bonds_cut": {"Ge–Ge": 3}, "atoms_tried": 4, "largest_move_of_the_rest_Å": 0.74}]}, "the_modified_layer": {"about": "All in r²SCAN+rVV10, as means over each group. For the surface's own atoms, two numbers are the values before and after the modification. Bonds are judged by distance. A back bond joins two of the starting surface's atoms, other than H and terminal groups, and counts as broken once it's 25% longer or another atom has gone into it. ICOHP (more negative for a stronger covalent bond, and not a bond energy) and the bond order ICOBI come from our DFT code's own, still provisional projection, and compare only between bonds of the same elements. Bader's charges are left out where their basins are in doubt. Löwdin's depend on the projection, and show only trends.", "added_atoms": [{"atoms": "4 H, bonded to 1 Ge", "height_over_those_Å": 1.44, "Bader_charge_e": -0.31, "Löwdin_charge_e": -0.02, "H–Ge": {"length_Å": 1.539, "ICOHP_eV": -6.05, "ICOBI": 0.93}}], "lowest_and_highest_added_atom_over_the_starting_top_Å": [1.02, 1.03], "mean_distance_to_the_nearest_like_added_atom_Å": {"H": 3.55}, "the_surface's_atoms": [{"atoms": "4 Ge, bonded to 1 H of the added atoms", "rise_Å": 0.0, "Bader_charge_e": [0.07, 0.31], "change_of_Löwdin_charge_e": 0.04, "back_bonds_an_atom": {"before": 3.0, "kept": 3.0}, "kept_back_bonds": {"to": "Ge", "length_Å": [2.5, 2.467], "ICOHP_eV": [-4.86, -5.04], "ICOBI": [0.904, 0.894]}}], "broken_back_bonds_in_the_cell": 0}, "levels_eV": {"about": "The edges are the highest filled and lowest empty levels on the mesh, from the vacuum over the top face. The whole slab's are often states of its untreated back, so the upper half's take only levels with a third or more of their weight above about the starting slab's middle, and can jump by 1 eV or more as a level crosses that share. They are a thin slab's, which may be surface states, and aren't the bulk's ionisation energy or electron affinity.", "edges": {"r²SCAN+rVV10": {"before": {"whole_slab": [-4.97, -4.65], "upper_half": [-4.97, -4.65]}, "after": {"whole_slab": [-4.95, -4.24], "upper_half": [-4.95, -4.24]}}, "HSE06": {"before": {"whole_slab": [-5.07, -4.41], "upper_half": [-5.07, -4.41]}, "after": {"whole_slab": [-5.08, -4.01], "upper_half": [-5.08, -4.01]}}}, "rise_of_the_vacuum_level_over_the_held_atoms'_potential": {"r²SCAN+rVV10": -0.09, "RPBE": -0.02, "rev-vdW-DF2": -0.02, "HSE06": -0.06}}, "other_structures": {"others_that_r²SCAN+rVV10_relaxed_to_within_0.01_to_0.2_eV_a_cell": 1, "some_with_other_sites_or_bonds (which needn't be the next lowest)": [{"r²SCAN+rVV10_energy_above_this_one_eV_a_cell": 0.82, "added_atoms": "4 H bonded to 1 Ge. Broken bonds of the surface's own: 2. New ones: 2."}]}, "structure": {"about": "Relaxed in r²SCAN+rVV10, in Cartesian Å, and without its 48 deepest atoms.", "cell": [[11.313, 0.0, 0.0], [0.0, 11.313, 0.0], [0.0, 0.0, 29.0]], "added": ["H 11.17 5.83 12.71", "H 0.15 11.14 12.71", "H 8.63 8.31 12.70", "H 2.68 8.66 12.70"], "others": ["Ge 3.22 2.40 11.68", "Ge 8.10 3.26 11.68", "Ge 9.05 7.94 11.27", "Ge 2.27 9.04 11.27", "Ge 0.53 10.82 11.25", "Ge 10.79 6.15 11.25", "Ge 4.96 0.77 10.88", "Ge 6.35 4.89 10.88", "Ge 7.12 1.57 10.09", "Ge 4.19 4.08 10.09", "Ge 9.75 4.26 10.06", "Ge 1.56 1.39 10.06", "Ge 7.15 7.02 10.01", "Ge 4.16 9.95 10.01", "Ge 9.99 9.82 10.01", "Ge 1.33 7.15 10.01", "Ge 0.00 2.83 8.76", "Ge 2.83 5.66 8.73", "Ge 8.49 0.00 8.73", "Ge 5.66 8.49 8.69", "Ge 5.66 2.83 8.49", "Ge 8.51 5.63 8.46", "Ge 2.80 0.03 8.46", "Ge 0.00 8.48 8.45"]}, "beyond_DFT": {"method": "The RPA is exact exchange and the random-phase approximation's correlation on PBEsol's orbitals, in our DFT code, as single points without spin on the r²SCAN+rVV10 structures, and rSE adds renormalised single excitations. The slabs have one shifted k-point, or 2×2 where that needed a large correction, and 10 Å or more of vacuum, and the response a cutoff of 200 eV, with our DFT code's own corrections for the mesh and that cutoff. A 2×2 mesh moved three such energies by at most 2%, and six with large corrections by 1 to 22% (about 0.02 eV at most). 400 eV moved three on Si(100) by about 1%. These values haven't been checked against measurements.", "k_mesh": "1×1", "reaction": "1/2 H₂(g) → H(surface)", "mean_from_the_starting_surface_eV": {"RPA": -0.54, "RPA+rSE": -0.58}}, "run_times": ["r²SCAN+rVV10 relaxation of the starting surface in our DFT code, with other functionals' single points (72 atoms): 644 s on 16 vCPUs (AMD EPYC).", "r²SCAN+rVV10 relaxations of a gas in our DFT code, with other functionals' single points, 6 runs (1 to 5 atoms): 29 to 582 s each on 8 vCPUs (AMD EPYC, Intel Xeon).", "r²SCAN+rVV10 relaxations with the treatment undone, in our DFT code (72 atoms): 652 s on 16 vCPUs (Intel Xeon 6975P-C).", "r²SCAN+rVV10 relaxations of the surfaces that products leave behind, in our DFT code, with other functionals' single points, 3 runs (71 to 74 atoms): 2,861 to 17,372 s each on 16 vCPUs (AMD EPYC, AMD EPYC 9755, Intel Xeon).", "HSE06 single points in our DFT code, from r²SCAN+rVV10's states (71 atoms): 132 s on one H200.", "basin hopping on the learned potentials PET-MAD-XS and PET-MAD-S (1.6), 2 runs (76 atoms): 688 to 771 s each on 16 vCPUs (AMD EPYC, Intel Xeon).", "r²SCAN+rVV10 relaxations of a coverage's candidates in our DFT code, with other functionals' single points, 2 runs (76 atoms): 1,640 to 6,616 s each on 16 vCPUs (AMD EPYC, AMD EPYC 9755).", "relaxations with a learned potential, and not DFT, 2 runs (76 atoms): 1 s each on one shared H100.", "HSE06 single points in our DFT code, from r²SCAN+rVV10's states, 2 runs (71 to 74 atoms): 58 to 166 s each on one H100.", "the RPA on PBEsol's orbitals, in our DFT code, 2 runs (2 to 76 atoms): 11 to 51 s each on one H100.", "the RPA on PBEsol's orbitals, in our DFT code (72 atoms): 50 s on one H200."]}